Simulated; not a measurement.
{"series": "Hyperfine couplings: pairs of H in oxygen vacancies in amorphous InGaZnO₄ of low density (5.53 g/cm³)", "what_changes": "the site", "about": "These values are gathered from the members' own records, and the series may have further members that aren't given here. A pair of members is compared in the methods that have both. The methods disagree on it if two put it in opposite orders, each by more than any stated margin, and it's otherwise too close to tell if one is within that margin. Signs are counted likewise. A percentage is null where the mean size is within the margin. Agreement between methods doesn't show that they're right.", "quantities": [{"quantity": "the standard deviation of the whole ESR pattern at charge +1 (with a neutral H atom or a hole on O), in mT", "methods_and_checks": ["Plane-wave PAW DFT in VASP 6.6.1, with the potentials In_d, Ga_d_GW, Zn, O and H, at 450 eV, in a periodic amorphous cell of about 72 metal atoms, made self-consistent at the one k-point (¼, ¼, ¼). Each run begins with a rough one in PBEsol, which in a charged cell gives a BRMIX warning, as it starts from neutral atoms. Every run is a single point at a structure that r²SCAN relaxed in our DFT code, in a cell that a learned potential had quenched. A defect's structure is a minimum from a search about one site. It needn't be the lowest there, nor its charge the stable one. The cell has one defect for about 100 O, and a uniform background cancels any charge. Its O are matched to the perfect film's by the least movement, which also names any vacant site, and a distance from the defect is from the nearest of that site and its H. r²SCAN and LAK are meta-GGAs, and HSE06 is a screened hybrid. A hyperfine coupling, as ESR or ENDOR sees it, is between the cell's one unpaired electron and a nucleus, with the atoms at rest, scalar relativity and no spin–orbit coupling. It has an isotropic (Fermi contact) part and a dipolar one, and its principal values include both. The core's polarisation is included for O, and left out for the metals. The nuclear g-factors are 5.586 for ¹H, −0.758 for ¹⁷O, 1.231 for ¹¹⁵In, 1.344 for ⁶⁹Ga and 0.350 for ⁶⁷Zn, from PySCF's table. An atom's spin is that within its own sphere, so the atoms' spins add up to less than one, and H's small sphere holds only about 37% of a neutral H atom's. The spread is the share of the atoms over which the spin lies, by the participation ratio of their spins' sizes. The pattern's standard deviation is that in field of all the ESR lines together, resolved splittings included, from the couplings of all the cell's In, Ga and H, taken as those isotopes, over all directions, at a g of 2 and in a much greater field. It isn't one line's width, and where one nucleus gives most of it, ESR may see separate lines. In, Ga and Zn count as bonded to O within 2.65, 2.35 and 2.5 Å, and to H within 2.45, 2.2 and 2.25, and H to O within 1.3. Such a form is almost never the stable one, and many sites have none. Of about 2,100, 99% lay over the mean of the two neighbouring charges in HSE06, and a neutral H atom by 1.7 to 3.2 eV. In eight small radicals in r²SCAN, each element's largest principal values were on average within 3% of those of PySCF with all electrons. In another, whose spin lies in a p orbital of O, r²SCAN's isotropic part there was 50% too large, and HSE06's 4%. At a Zn with spin in its d shell, the core's term that is left out can exceed the isotropic coupling. In six defects' cells in r²SCAN, four k-points moved the largest isotropic coupling by at most 3%, though in three the gap closed, so a larger cell, which wasn't tried, might not hold the electron so. LAK's and HSE06's values are at r²SCAN's structure, and would differ at their own. No second code has repeated a film. Against the largest principal values at ten nuclei, of interstitial Zn in ZnSe, H in CaF₂, muonium in MgO and the radicals ZnH, GaO and InO, HSE06's median miss was 5%, with eight within 30%, which passes our bars of 15% and three quarters. r²SCAN's was 5%, and LAK's 6%. But the only Ga and In among them, in GaO and InO, were 46 and 68% too small in HSE06, 30 and 44% in r²SCAN, and 10 and 12% in LAK. We found no measured coupling of a vacancy, or in a film."], "members": [{"member": "cell 3, site 116", "note": "Its form relaxes to another structure in HSE06, and ionises.", "r²SCAN": 10.0, "LAK": 9.9, "HSE06": 12.4}, {"member": "cell 4, site 130", "note": "Its form relaxes to another structure in HSE06, and ionises.", "r²SCAN": 17.3, "LAK": 18.3, "HSE06": 17.0}], "agreement": {"margin": 1.0, "all methods": {"on_each_member's_sign": {"agree": 2, "disagree": 0}, "on_each_pair's_order": {"agree": 1, "disagree": 0}}, "LAK against r²SCAN": {"on_each_member's_sign": {"agree": 2, "disagree": 0}, "on_each_pair's_order": {"agree": 1, "disagree": 0}, "mean_difference": 0.45, "mean_absolute_difference_as_percent_of_the_mean_size": 4.0, "mean_absolute_difference_in_changes_between_members_as_percent_of_their_mean_size": 15.1}, "HSE06 against r²SCAN": {"on_each_member's_sign": {"agree": 2, "disagree": 0}, "on_each_pair's_order": {"agree": 1, "disagree": 0}, "mean_difference": 1.05, "mean_absolute_difference_as_percent_of_the_mean_size": 9.9, "mean_absolute_difference_in_changes_between_members_as_percent_of_their_mean_size": 37.0}}}, {"quantity": "¹H's isotropic coupling at an H that isn't a hydroxyl's at charge +1 (with a neutral H atom or a hole on O), in MHz", "methods_and_checks": ["Plane-wave PAW DFT in VASP 6.6.1, with the potentials In_d, Ga_d_GW, Zn, O and H, at 450 eV, in a periodic amorphous cell of about 72 metal atoms, made self-consistent at the one k-point (¼, ¼, ¼). Each run begins with a rough one in PBEsol, which in a charged cell gives a BRMIX warning, as it starts from neutral atoms. Every run is a single point at a structure that r²SCAN relaxed in our DFT code, in a cell that a learned potential had quenched. A defect's structure is a minimum from a search about one site. It needn't be the lowest there, nor its charge the stable one. The cell has one defect for about 100 O, and a uniform background cancels any charge. Its O are matched to the perfect film's by the least movement, which also names any vacant site, and a distance from the defect is from the nearest of that site and its H. r²SCAN and LAK are meta-GGAs, and HSE06 is a screened hybrid. A hyperfine coupling, as ESR or ENDOR sees it, is between the cell's one unpaired electron and a nucleus, with the atoms at rest, scalar relativity and no spin–orbit coupling. It has an isotropic (Fermi contact) part and a dipolar one, and its principal values include both. The core's polarisation is included for O, and left out for the metals. The nuclear g-factors are 5.586 for ¹H, −0.758 for ¹⁷O, 1.231 for ¹¹⁵In, 1.344 for ⁶⁹Ga and 0.350 for ⁶⁷Zn, from PySCF's table. An atom's spin is that within its own sphere, so the atoms' spins add up to less than one, and H's small sphere holds only about 37% of a neutral H atom's. The spread is the share of the atoms over which the spin lies, by the participation ratio of their spins' sizes. The pattern's standard deviation is that in field of all the ESR lines together, resolved splittings included, from the couplings of all the cell's In, Ga and H, taken as those isotopes, over all directions, at a g of 2 and in a much greater field. It isn't one line's width, and where one nucleus gives most of it, ESR may see separate lines. In, Ga and Zn count as bonded to O within 2.65, 2.35 and 2.5 Å, and to H within 2.45, 2.2 and 2.25, and H to O within 1.3. Such a form is almost never the stable one, and many sites have none. Of about 2,100, 99% lay over the mean of the two neighbouring charges in HSE06, and a neutral H atom by 1.7 to 3.2 eV. In eight small radicals in r²SCAN, each element's largest principal values were on average within 3% of those of PySCF with all electrons. In another, whose spin lies in a p orbital of O, r²SCAN's isotropic part there was 50% too large, and HSE06's 4%. At a Zn with spin in its d shell, the core's term that is left out can exceed the isotropic coupling. In six defects' cells in r²SCAN, four k-points moved the largest isotropic coupling by at most 3%, though in three the gap closed, so a larger cell, which wasn't tried, might not hold the electron so. LAK's and HSE06's values are at r²SCAN's structure, and would differ at their own. No second code has repeated a film. Against the largest principal values at ten nuclei, of interstitial Zn in ZnSe, H in CaF₂, muonium in MgO and the radicals ZnH, GaO and InO, HSE06's median miss was 5%, with eight within 30%, which passes our bars of 15% and three quarters. r²SCAN's was 5%, and LAK's 6%. But the only Ga and In among them, in GaO and InO, were 46 and 68% too small in HSE06, 30 and 44% in r²SCAN, and 10 and 12% in LAK. We found no measured coupling of a vacancy, or in a film."], "members": [{"member": "cell 3, site 116, H 167 (Zn2)", "note": "Its form relaxes to another structure in HSE06, and ionises.", "r²SCAN": 434.0, "LAK": 428.0, "HSE06": 580.0}, {"member": "cell 3, site 116, H 168 (GaZn)", "note": "Its form relaxes to another structure in HSE06, and ionises.", "r²SCAN": 256.0, "LAK": 254.0, "HSE06": 285.0}, {"member": "cell 4, site 130, H 167 (In)", "note": "Its form relaxes to another structure in HSE06, and ionises.", "r²SCAN": 901.0, "LAK": 907.0, "HSE06": 882.0}, {"member": "cell 4, site 130, H 168 (GaZn)", "note": "Its form relaxes to another structure in HSE06, and ionises.", "r²SCAN": 40.0, "LAK": 38.0, "HSE06": 36.0}], "agreement": {"margin": 10.0, "all methods": {"on_each_member's_sign": {"agree": 4, "disagree": 0}, "on_each_pair's_order": {"agree": 6, "disagree": 0}}, "LAK against r²SCAN": {"on_each_member's_sign": {"agree": 4, "disagree": 0}, "on_each_pair's_order": {"agree": 6, "disagree": 0}, "mean_difference": -1.0, "mean_absolute_difference_as_percent_of_the_mean_size": 1.0, "mean_absolute_difference_in_changes_between_members_as_percent_of_their_mean_size": 1.3}, "HSE06 against r²SCAN": {"on_each_member's_sign": {"agree": 4, "disagree": 0}, "on_each_pair's_order": {"agree": 6, "disagree": 0}, "mean_difference": 38.0, "mean_absolute_difference_as_percent_of_the_mean_size": 12.1, "mean_absolute_difference_in_changes_between_members_as_percent_of_their_mean_size": 19.1}}}]}